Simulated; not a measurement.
{"formula": "Mg7Al22O40", "space_group": "Cm", "property": "large polarons", "method": {"name": "r²SCAN, by Fröhlich's model and Feynman's solution of it, from the band masses, the Born charges and the vibrations at Γ", "program": "dft", "known_error": "In our tests on six simple semiconductors and halides, the electrons' coupling lay within 20% of the value that follows from measurements in five (listed by Devreese, arXiv:cond-mat/0004497) and was half of it in CuCl (whose measured phonon we took from memory), and holes, edges of d or f bands and compounds of Pb, Bi or Po weren't tested."}, "notes": ["Masses are in electron masses, at the polar phonons' energy from each band edge, and α is the Fröhlich coupling. The model leaves out short-range forces, which can trap a carrier whatever its α.", "Here k is in the reciprocal vectors of the cell that is given.", "The remaining notes are on the crystal's structure and ground state.", "The gap in r²SCAN is typically 20 to 30% too narrow, by our tests."], "values": {"electron_frohlich_coupling": 2.15, "electron_polaron_binding_meV": 218, "electron_polaron_mass_m_e": 1.0, "hole_frohlich_coupling": null, "hole_polaron_binding_meV": null, "hole_polaron_mass_m_e": null, "mean_longitudinal_polar_phonon_meV": 98}, "structure": {"cell": {"a": 9.82, "b": 5.678, "c": 23.395, "beta": 98.23}, "sites": [["Mg", "2a", 0, 0, 0], ["Mg", "2a", 0.0557, 0, 0.1555], ["Mg", "2a", 0.1253, 0, 0.8774], ["Mg", "2a", 0.2491, 0, 0.7523], ["Mg", "2a", 0.4055, 0, 0.2057], ["Mg", "2a", 0.6557, 0, 0.9549], ["Mg", "2a", 0.7177, 0, 0.6749], ["Al", "2a", 0.1438, 0, 0.3868], ["Al", "2a", 0.1829, 0, 0.5999], ["Al", "2a", 0.3281, 0, 0.9783], ["Al", "2a", 0.4617, 0, 0.3589], ["Al", "2a", 0.5039, 0, 0.5732], ["Al", "2a", 0.5293, 0, 0.08], ["Al", "2a", 0.5886, 0, 0.7994], ["Al", "2a", 0.7308, 0, 0.1802], ["Al", "2a", 0.8008, 0, 0.4087], ["Al", "2a", 0.853, 0, 0.5509], ["Al", "2a", 0.918, 0, 0.774], ["Al", "2a", 0.9313, 0, 0.2822], ["Al", "4b", 0.0751, 0.2511, 0.4801], ["Al", "4b", 0.1819, 0.2521, 0.2818], ["Al", "4b", 0.2797, 0.249, 0.0797], ["Al", "4b", 0.3724, 0.2452, 0.8781], ["Al", "4b", 0.4668, 0.2542, 0.6763], ["O", "2a", 0.0531, 0, 0.7219], ["O", "2a", 0.0862, 0, 0.242], ["O", "2a", 0.1587, 0, 0.5241], ["O", "2a", 0.196, 0, 0.0334], ["O", "2a", 0.2739, 0, 0.3307], ["O", "2a", 0.2851, 0, 0.835], ["O", "2a", 0.3772, 0, 0.1233], ["O", "2a", 0.3719, 0, 0.6268], ["O", "2a", 0.4621, 0, 0.9262], ["O", "2a", 0.4906, 0, 0.4329], ["O", "2a", 0.5584, 0, 0.7213], ["O", "2a", 0.6011, 0, 0.2359], ["O", "2a", 0.6645, 0, 0.5272], ["O", "2a", 0.6827, 0, 0.0396], ["O", "2a", 0.7746, 0, 0.8254], ["O", "2a", 0.7809, 0, 0.3285], ["O", "2a", 0.862, 0, 0.1298], ["O", "2a", 0.8755, 0, 0.6279], ["O", "2a", 0.9608, 0, 0.9163], ["O", "2a", 0.9872, 0, 0.4287], ["O", "4b", 0.0106, 0.2405, 0.8244], ["O", "4b", 0.0349, 0.2359, 0.3286], ["O", "4b", 0.1037, 0.2604, 0.626], ["O", "4b", 0.1392, 0.2774, 0.1298], ["O", "4b", 0.2119, 0.2508, 0.4273], ["O", "4b", 0.2424, 0.2292, 0.9293], ["O", "4b", 0.3236, 0.2777, 0.2362], ["O", "4b", 0.3335, 0.2712, 0.7236], ["O", "4b", 0.4231, 0.2243, 0.034], ["O", "4b", 0.4352, 0.248, 0.5275]], "relaxed_in": "r²SCAN", "starting_structure": "a calculated one from the Materials Project"}, "ground_state": {"method": "r²SCAN", "program": "dft", "energy_above_hull_meV_per_atom": 41, "magnetic_order": "none"}, "notes_on_the_results": {"notes": ["ε∞ is 2.95 and ε₀ is 8.40, and 1/ε∞ − 1/ε₀, as a mean over directions, is 0.220. The longitudinal polar modes that screen most lie between 75 and 113 meV.", "Electrons, at Γ: the conductivity mass is 0.62, and α uses ⟨√m⟩² = 0.68. Summed over the polar modes, α is 2.15, and with a mean phonon of 98 meV the length √(ħ/2mω) is 7.5 Å. The polaron is bound by 218 meV, and its mass is 1.0. With the band's anisotropy, the coupling adds to the polaron's mass, to first order, as α = 2.62 would in a round band. By direction and band, the masses run from about 0.40 to 3.4 or more, so one mass stands for them only roughly.", "Holes, at a point near k = (0, 0.17, 0.5): by our interpolation, one of their bands is flat, or curves the other way, in some direction, so no mass is given, and the model isn't applied.", "Each band within 0.12 eV of an edge is calculated out to 0.4 Å⁻¹ from it, and interpolated smoothly between the calculated directions. The conductivity mass is from the carriers' mean squared speed in those bands, by Boltzmann's weights. Their kT is set to two fifths of the phonons' energy, so that a parabolic band's current would be carried at that energy.", "For the coupling and the range of masses, a band is taken as a parabola in each direction, which understates α and the polaron's mass where it flattens further out. Where it doesn't reach the phonons' energy, the parabola is fitted where it comes nearest to that, and is rough. In the coupling, a split-off band counts by its Boltzmann factor at 300 K, or is left out if it's over 0.04 eV away and flat in some direction. A polaron's mass is the conductivity mass times the factor that Feynman's whole solution gives for the ellipsoid that best fits its band."]}, "run_times": {"this_property": ["r²SCAN DFPT Γ-point phonons, permittivity and Born charges with their ground state (69 atoms, 16 k-points, further k-points of its own for the field's response): 6.7 min on 16 vCPUs (AMD EPYC).", "r²SCAN single point with band energies, 3 runs (69 atoms, 16 k-points): from 21 s (bands at 1 k-point) to 3.6 min (bands at 197 k-points) on 16 vCPUs (Intel Xeon), summing to 6.0 min.", "r²SCAN single point with band energies (69 atoms, 16 k-points, bands at 197 k-points): 2.8 min on 16 vCPUs (Intel Xeon).", "Together these used 4.1 vCPU-hours."]}}